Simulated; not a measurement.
{"formula": "RuIr5", "space_group": "Cmmm", "property": "optical response and colour of a metal", "method": {"name": "r²SCAN", "program": "dft", "known_error": "In our tests on 21 metals, its reflectance near 633 nm missed the measured one by 4 percentage points in the median, but by 19 to 28 in copper, TiN and AuAl₂, and in an earlier test by 38 in VN."}, "notes": ["The spectrum is that of independent particles, without local fields or spin–orbit coupling. The free electrons' damping isn't calculated, but taken as 0.1 eV. The transitions between bands are smeared by 0.1 eV, and their lifetimes, which would smooth peaks and dips, are left out.", "A reflectance is a flat surface's at normal incidence, and the colour is that of its mirror reflection in daylight. They and ε are means over polarisations. The film is free-standing and has that mean ε, and the sunlight is AM1.5G. The sphere is far smaller than the wavelength, and a value for a range is a mean over photon energy.", "The lowest plasmon is taken as the first energy at which ε₁ rises through zero with an ε₂ under 2, or under 5 if that zero is sharp. The strongest peak of energy loss can lie far higher. Over 8 eV ε₁ often grazes zero, so the plasmon can be many eV wide, and another zero could have counted. Its energy hasn't been tested against measurement."], "structure": {"cell": {"a": 3.831, "b": 11.502, "c": 3.832}, "sites": [["Ru", "2a", 0, 0, 0], ["Ir", "2c", 0.5, 0, 0.5], ["Ir", "4i", 0, 0.3355, 0], ["Ir", "4j", 0, 0.166, 0.5]], "relaxed_in": "r²SCAN", "starting_structure": "a calculated one from the Alexandria database"}, "values": {"unscreened_plasma_energy_of_free_electrons_eV": 9.35, "least_unscreened_plasma_energy_over_polarisations_eV": 8.7, "polarisation_of_plasmon_and_onset": "along c", "lowest_plasmon_eV": 20.12, "interband_onset_eV": null, "reflectance_percent": {"450 nm": 75, "550 nm": 74, "633 nm": 75, "650 nm": 75}, "permittivity_at_633_nm": {"ε1": -23, "ε2": 39}, "interband_ε2": {"0.5 eV": 83, "0.75 eV": 58, "1 eV": 49, "1.25 eV": 41, "1.5 eV": 38, "2 eV": 37, "3 eV": 20, "5 eV": 6.7}, "plasmonic_quality_−ε1/ε2_at_633_nm": 0.59, "colour_CIELAB": {"L*": 89, "a*": 1, "b*": 0, "C*": 1}, "sunlight_absorbed_by_an_opaque_piece_percent": 20, "daylight_through_a_10_nm_film_percent": 9, "width_of_hyperbolic_range_eV": 0.0, "absorption_of_a_small_sphere_in_water_um2_per_um3": {"400 to 700 nm": 6.8, "700 to 1350 nm": 1.9}, "mean_interband_ε2_from_800_to_2500_nm": 51}, "ground_state": {"method": "r²SCAN", "program": "dft", "energy_above_hull_meV_per_atom": 0, "magnetic_order": "none"}, "notes_on_the_results": {"notes": ["The free electrons' plasma energy is 9.35 eV (9.5 along a, 8.7 along b and 9.8 along c). The plasmon is given for light polarised along c, where the crystal conducts best. That polarisation's ε₁ first rises through zero at 8.77 eV, but with an ε₂ of 3.3 that is too damped to count as a plasmon. With such a loss a zero counts only if its width is under a fifth of its energy, and this one's width is 5.00 eV. The lowest zero that is sharp, or has little loss, is the plasmon at 20.12 eV.", "For light polarised along c, the ε₂ of the transitions between bands is already over 1 at 0.3 eV, the lowest energy that is looked at, so no onset is given. A clear window, in which it stays under 1 just above the plasmon, is looked for only where the plasmon lies under 5 eV.", "The absorption of a small sphere of it in water has no strong, clear peak between 0.5 and 5 eV, but rises to 34 μm² per μm³ by 5 eV. The sphere's plasmon needs ε₁ near −3.5 and a small ε₂."]}, "run_times": {"this_property": ["r²SCAN single point with independent-particle optics (6 atoms, 672 k-points, 57 empty bands): 31 min on 4 vCPUs (AMD EPYC)."]}}